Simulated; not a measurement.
{"formula": "FeV5(PO4)6", "space_group": "P1", "property": "magnetic ground state among collinear orders", "method": {"name": "r²SCAN+U (U = 2.5 eV on Fe and 1 eV on V)", "program": "dft", "known_error": "On oxides and halides with a U in our tests, it told rightly whether a magnet has a net moment or is an antiferromagnet in 158 of 184, missed measured ordered moments by 0.3 μB on average, and gave an order to 10 of 11 that really have none. Its competing phases and elements may have used any of our builds. Put on one zero, their energies agreed within 0.13 meV per atom in nine of ten, but about one magnetic run in fifty ended in another state."}, "notes": ["The moments are spins alone, and a site's is that within a sphere whose radius is about 0.4 of its atom's shortest bond.", "A label such as V5 counts that element's sites, in the structure's order.", "In our tests on oxides, the gap in r²SCAN with a U missed measured ones by 0.5 eV on average, and was about as often too wide as too narrow.", "With a U, an order of the d orbitals can distort a crystal far more than it really does."], "caution": "Some of these results are doubtful; see the notes after them.", "values": {"magnetic_order": "ferrimagnetic", "kind_of_order_is_decided_in_this_method": false, "net_moment_μB_per_formula_unit": 3.0, "magnetisation_T": 0.082, "site_moments_μB": {"Fe": 3.97, "V5": -1.59, "V4": 1.48, "V3": -1.47, "V2": 1.57, "V1": -1.48, "O1": 0.09, "O5": 0.09, "O20": 0.09, "O22": 0.05, "O18": 0.05, "O2": 0.06}, "list_of_orders": [{"order": "Fe opposed to V (spins opposed in none of the V1–V2 pairs at 2.90 Å, none of the V2–V3 pairs at 2.91 Å, none of the V4–V5 pairs at 2.93 Å, all of the Fe–V5 pairs at 2.96 Å and none of the V3–V4 pairs at 4.36 Å)", "energy_meV_per_magnetic_atom": -5.4}, {"order": "spins opposed in all of the V1–V2 pairs at 2.90 Å, none of the V2–V3 pairs at 2.91 Å, none of the V4–V5 pairs at 2.93 Å, all of the Fe–V5 pairs at 2.96 Å and none of the V3–V4 pairs at 4.36 Å", "energy_meV_per_magnetic_atom": -4.1}, {"order": "spins opposed in none of the V1–V2 pairs at 2.90 Å, none of the V2–V3 pairs at 2.91 Å, all of the V4–V5 pairs at 2.93 Å, all of the Fe–V5 pairs at 2.96 Å and all of the V3–V4 pairs at 4.36 Å", "energy_meV_per_magnetic_atom": -4.1}, {"order": "the ground state's order (spins opposed in all of the V1–V2 pairs at 2.90 Å, all of the V2–V3 pairs at 2.91 Å, all of the V4–V5 pairs at 2.93 Å, all of the Fe–V5 pairs at 2.96 Å and all of the V3–V4 pairs at 4.36 Å)", "energy_meV_per_magnetic_atom": -1.9}, {"order": "parallel spins", "energy_meV_per_magnetic_atom": 0}]}, "structure": {"cell": {"a": 8.268, "b": 8.383, "c": 8.384, "alpha": 61.37, "beta": 61.98, "gamma": 62.05}, "sites": [["Fe", "1a", 0, 0, 0], ["V", "1a", 0.2122, 0.2126, 0.2123], ["V", "1a", 0.3541, 0.3541, 0.3526], ["V", "1a", 0.4995, 0.4944, 0.4935], ["V", "1a", 0.7109, 0.7126, 0.7127], ["V", "1a", 0.8556, 0.8536, 0.8546], ["P", "1a", 0.1056, 0.4005, 0.8075], ["P", "1a", 0.308, 0.8961, 0.6035], ["P", "1a", 0.4015, 0.81, 0.1043], ["P", "1a", 0.6063, 0.3067, 0.8975], ["P", "1a", 0.8078, 0.1021, 0.3971], ["P", "1a", 0.9011, 0.6057, 0.3091], ["O", "1a", 0.0308, 0.2464, 0.8498], ["O", "1a", 0.1023, 0.9122, 0.7579], ["O", "1a", 0.108, 0.4512, 0.2934], ["O", "1a", 0.1778, 0.3592, 0.9627], ["O", "1a", 0.2489, 0.8483, 0.0284], ["O", "1a", 0.2598, 0.4156, 0.6045], ["O", "1a", 0.2924, 0.1009, 0.4489], ["O", "1a", 0.3506, 0.7436, 0.5316], ["O", "1a", 0.3581, 0.9631, 0.1757], ["O", "1a", 0.4175, 0.6054, 0.2584], ["O", "1a", 0.4512, 0.2905, 0.1011], ["O", "1a", 0.4612, 0.8574, 0.6792], ["O", "1a", 0.5329, 0.3477, 0.743], ["O", "1a", 0.6027, 0.2562, 0.4114], ["O", "1a", 0.6079, 0.7942, 0.9509], ["O", "1a", 0.6773, 0.4627, 0.8574], ["O", "1a", 0.7496, 0.5259, 0.3509], ["O", "1a", 0.7602, 0.1039, 0.9144], ["O", "1a", 0.7932, 0.9487, 0.6006], ["O", "1a", 0.8477, 0.0292, 0.2452], ["O", "1a", 0.86, 0.6752, 0.4629], ["O", "1a", 0.9155, 0.7588, 0.1057], ["O", "1a", 0.9512, 0.6033, 0.7909], ["O", "1a", 0.9621, 0.1787, 0.3533]], "relaxed_in": "r²SCAN+U (U = 2.5 eV on Fe and 1 eV on V)", "starting_structure": "a calculated one from the Materials Project"}, "ground_state": {"method": "r²SCAN+U", "program": "dft", "energy_above_hull_meV_per_atom": 49}, "notes_on_the_results": {"notes": ["By their coarse meshes of k-points, the list's energies can be several meV off.", "The crystal's relaxation began in space group R3 with 36 atoms in the primitive cell, and didn't keep that symmetry.", "The magnetic order is undecided, since the runs disagree on how the lowest states rank. One of them has a net moment of 5.0 μB per formula unit, and the values are for another. Spins are opposed in all of the V1–V2 pairs at 2.85 Å and in all of the V2–V3 pairs at 2.87 Å.", "This is the lowest state found from 48 collinear starts. The list's distances and energies, per Fe or V atom, are from rougher runs with fewer k-points, on the structure relaxed from parallel spins. With the two compared states relaxed and with the full k-points, this state lies 10.8 meV per Fe or V atom below parallel spins. The order that is lowest in the list has no final run to set against this one, so the pattern of the opposed spins is in doubt. The list leaves out further states, from −4.1 up.", "The electrons with a U may settle in several states, and this is the lowest that a search found in this cell. The orbitals with a U have less symmetry than the starting structure, and the atoms were free to follow. A run that starts from free atoms' orbitals, with high parallel spins, ends instead in a metal. That lies 14 meV per atom above the lowest state that a search of the orbitals finds, with both on a starting guess that a learned potential had relaxed and DFT hadn't."]}}